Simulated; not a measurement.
{"formula": "C24H20Cl2CuN4O4", "space_group": "P-1", "property": "relaxed structure and formation energy", "method": {"name": "r²SCAN+rVV10", "program": "dft", "known_error": "On molecular and organic crystals with hydrogen in our tests, none with a Hubbard U, it put 14 formation energies 0.1 eV per atom below their measured enthalpies, and made volumes 5% too small, on average. Its competing phases and elements may have used any of our builds. Put on one zero, their energies agreed within 0.13 meV per atom in nine of ten, but about one magnetic run in fifty ended in another state."}, "notes": ["The hull is built from a list of measured and predicted phases of these elements, in the same method. Most of those were relaxed by a learned potential and then loosely by DFT, which in a few left the potential's cell as it was.", "In our tests the cohesive energies of 22 transition metals missed by 0.4 eV per atom on average, and a compound carries its elements' errors in proportion.", "The formation energy leaves out zero-point energy, which matters with so much hydrogen.", "The cohesive energy is relative to free atoms, and not to free molecules.", "An organic compound can lie far above the hull and still keep, since its bonds change only over high barriers.", "The groups are judged by their atoms' distances, and leave out bonds to metals.", "A label such as N1 counts that element's sites, in the structure's order.", "The formation energy is relative to N₂ molecules, H₂ molecules, fcc Cu, graphite, O₂ molecules and Cl₂ molecules.", "Our list of phases has no other structure of this formula, so none was compared.", "r²SCAN binds monovalent Cu in oxides too weakly against divalent Cu and the metal, by about 0.1 eV for each Cu atom in our test against measurement. So it makes Cu₂O unstable against CuO and Cu, though the real one is stable.", "Without a U, the gap in r²SCAN+rVV10 of a compound with moments on an open d shell can be several times too narrow.", "r²SCAN+rVV10 can choose the wrong magnetic order, or give one to a crystal that really has none."], "caution": "Some of these results are doubtful; see the notes after them.", "values": {"formation_energy_eV_per_atom": -0.163, "energy_above_hull_meV_per_atom": 267, "cohesive_energy_eV_per_atom": 5.06, "band_gap_eV": 1.54, "gap_is_direct": false, "least_direct_gap_eV": 1.75, "density_g_per_cm3": 1.78, "volume_Å3_per_atom": 9.53, "magnetic_order": "ferromagnetic", "kind_of_order_is_decided_in_this_method": false, "net_moment_μB_per_formula_unit": 1.0, "covalent_groups_of_non_metals_per_formula_unit": {"C12H8N2O": 2, "H2O": 2}, "dimensions_of_bonding": 0, "is_polar": false, "nearest_neighbours_Å": {"H–O": 0.98, "H–C": 1.08, "N–O": 1.32, "N–C": 1.33, "C–C": 1.35, "Cu–O": 1.92, "H–Cl": 2.2}, "neighbours": {"N1": "2 C at 1.33 and 1.36 Å (120° apart) and 1 Cu at 1.98 Å", "N2": "1 O at 1.32 Å and 2 C at 1.34 and 1.38 Å", "H1": "1 O at 0.98 Å, facing 1 Cl at 2.20 Å (O–H···Cl 173°)", "H2, H3, H5, H6, H7, H8, H9 and H10": "1 C at 1.08 to 1.09 Å", "H4": "1 O at 0.98 Å, facing 1 Cl at 2.25 Å (O–H···Cl 178°)", "Cu": "2 O at 1.92 Å, 2 N at 1.98 Å and 2 Cl at 2.89 Å [CuO₂N₂Cl₂ octahedron, uneven bonds, angles 84 to 96°; 2 more N at 2.81 Å]", "C1 and C6": "1 H at 1.08 to 1.09 Å, 1 N at 1.33 to 1.34 Å and 1 C at 1.39 Å (N–C–C 121 to 123°)", "C2, C3, C4, C5, C10 and C11": "1 H at 1.08 to 1.09 Å and 2 C at 1.35 to 1.42 Å (C–C–C 118 to 121°)", "C7 and C9": "1 N at 1.36 to 1.38 Å and 2 C at 1.42 to 1.44 Å", "C8 and C12": "3 C at 1.40 to 1.42 Å", "O1": "2 H at 0.98 Å (104° apart)", "O2": "1 N at 1.32 Å and 1 Cu at 1.92 Å (N–O–Cu 120°)", "Cl": "2 H at 2.20 and 2.25 Å (bonded to other atoms) and 1 Cu at 2.89 Å"}, "shortest_distances_of_other_pairs_Å": {"Cu–C": 2.85}, "lowest_mixture_of_other_formulas": [{"formula": "C", "share_of_atoms": 0.427}, {"formula": "NH4Cl", "space_group": "P-43m", "share_of_atoms": 0.218, "formation_energy_eV_per_atom": -0.706, "structure_is_from": "the Materials Project"}, {"formula": "(NH4)2CO3·H2O", "space_group": "Pnma", "share_of_atoms": 0.154, "formation_energy_eV_per_atom": -0.855, "structure_is_from": "OQMD"}, {"formula": "NH3·H2O", "space_group": "Pbca", "share_of_atoms": 0.127, "formation_energy_eV_per_atom": -0.675}, {"formula": "H2O", "space_group": "R-3", "share_of_atoms": 0.054, "formation_energy_eV_per_atom": -1.067, "structure_is_from": "the Materials Project"}, {"formula": "Cu", "share_of_atoms": 0.018}], "energy_above_that_mixture_meV_per_atom": 267}, "structure": {"cell": {"a": 8.508, "b": 8.664, "c": 8.735, "alpha": 67.6, "beta": 86.53, "gamma": 62.72}, "sites": [["N", "2i", 0.1934, 0.8817, 0.8795], ["N", "2i", 0.3166, 0.9571, 0.1349], ["H", "2i", 0.0322, 0.2957, 0.4834], ["H", "2i", 0.0048, 0.9325, 0.7072], ["H", "2i", 0.1241, 0.4802, 0.8724], ["H", "2i", 0.1176, 0.4121, 0.369], ["H", "2i", 0.1891, 0.338, 0.675], ["H", "2i", 0.2202, 0.4997, 0.1255], ["H", "2i", 0.2237, 0.7631, 0.5502], ["H", "2i", 0.2709, 0.0813, 0.3022], ["H", "2i", 0.4074, 0.1175, 0.5572], ["H", "2i", 0.4506, 0.4088, 0.3349], ["Cu", "1a", 0, 0, 0], ["C", "2i", 0.1467, 0.8675, 0.7449], ["C", "2i", 0.2621, 0.3996, 0.9307], ["C", "2i", 0.2699, 0.7714, 0.6586], ["C", "2i", 0.3146, 0.4106, 0.0677], ["C", "2i", 0.3298, 0.2591, 0.7239], ["C", "2i", 0.3726, 0.9731, 0.266], ["C", "2i", 0.3691, 0.8029, 0.9366], ["C", "2i", 0.3881, 0.279, 0.8587], ["C", "2i", 0.4289, 0.8267, 0.0723], ["C", "2i", 0.4479, 0.6781, 0.7208], ["C", "2i", 0.4506, 0.1352, 0.6606], ["C", "2i", 0.5019, 0.69, 0.8629], ["O", "2i", 0.1049, 0.2992, 0.3922], ["O", "2i", 0.1514, 0.082, 0.0625], ["Cl", "2i", 0.1369, 0.6779, 0.3179]], "relaxed_in": "r²SCAN+rVV10", "before_relaxation": {"source": "a measured one from the Crystallography Open Database", "space_group": "P-1", "cell": {"a": 8.586, "b": 8.77, "c": 8.79, "alpha": 68.23, "beta": 86.08, "gamma": 62.42}, "sites": [["N", "2i", 0.1944, 0.8783, 0.8822], ["N", "2i", 0.3142, 0.9564, 0.1323], ["H", "2i", 0.0225, 0.3032, 0.4792], ["H", "2i", 0.041, 0.9159, 0.7161], ["H", "2i", 0.1378, 0.4685, 0.8782], ["H", "2i", 0.1465, 0.3422, 0.4228], ["H", "2i", 0.2102, 0.3197, 0.679], ["H", "2i", 0.2325, 0.4859, 0.1233], ["H", "2i", 0.2403, 0.7653, 0.5626], ["H", "2i", 0.2708, 0.0749, 0.2979], ["H", "2i", 0.421, 0.1199, 0.5623], ["H", "2i", 0.4661, 0.3954, 0.3222], ["Cu", "1a", 0, 0, 0], ["C", "2i", 0.1533, 0.8593, 0.7508], ["C", "2i", 0.2706, 0.3938, 0.9352], ["C", "2i", 0.2742, 0.765, 0.665], ["C", "2i", 0.3197, 0.4059, 0.0684], ["C", "2i", 0.3401, 0.2516, 0.7313], ["C", "2i", 0.3671, 0.9749, 0.2607], ["C", "2i", 0.3688, 0.8023, 0.9364], ["C", "2i", 0.3965, 0.2725, 0.8642], ["C", "2i", 0.4258, 0.8281, 0.0693], ["C", "2i", 0.448, 0.6754, 0.7255], ["C", "2i", 0.4601, 0.1289, 0.6689], ["C", "2i", 0.4994, 0.6908, 0.8636], ["O", "2i", 0.1073, 0.2996, 0.397], ["O", "2i", 0.1491, 0.0789, 0.0627], ["Cl", "2i", 0.1338, 0.6837, 0.3129]]}}, "measured": ["The calculation began from the structure of COD 2001092 (Acta Crystallographica C, 1992, doi:10.1107/S0108270191009642)."], "notes_on_the_results": {"notes": ["DFT reaches this structure both by itself and after a learned potential has taken the relaxation's first steps. No distortion of lower symmetry was looked for, except any that an order of spins or orbitals brings, so the crystal may be unstable against one.", "Another state ties with parallel spins, which are shown by convention.", "The strongest bonds, judged by their lengths, form separate CuC₂₄O₂N₄H₁₆Cl₂ and H₂O groups, and the shortest contact between those is H–O at 2.17 Å. Between atoms other than H it is C–O at 3.10 Å.", "The magnetic order is undecided, since the lowest states are too close to rank with confidence. The spins lie 8.5 Å or more apart and hardly couple, so they would be paramagnetic at all but the lowest temperatures.", "The band gap runs from the top of the valence bands at Γ in the majority spin to the bottom of the conduction bands at the zone-boundary point k = (0.5, 0.5, 0.5) in the other. The least direct gap within one spin lies at the zone-boundary point k = (0.5, 0, 0). Here k is in the reciprocal axes of the conventional cell."]}, "run_times": {"relaxation_and_ground_state": ["The learned potential PET-MAD, first guess at the structure, which DFT may not use (55 atoms): 38 s on 4 vCPUs (AMD EPYC).", "r²SCAN+rVV10 single point, 17 runs: from 8 s (55 atoms, 18 k-points, light settings) to 33 s (55 atoms, 3×3×3 k-mesh, spin-polarised) on 16 vCPUs, summing to 4.3 min.", "r²SCAN+rVV10 relaxation, 5 runs (spin-polarised): from 29 s (55 atoms, 18 k-points, 8 steps) to 82 s (110 atoms, 40 k-points, 2 steps) on 16 vCPUs (Intel Xeon), summing to 5.3 min.", "r²SCAN+rVV10 single point with band energies, 3 runs (55 atoms, 80 k-points, spin-polarised): from 53 s (bands at 15 k-points) to 1.9 min (bands at 68 k-points) on 16 vCPUs (Intel Xeon), summing to 4.4 min.", "Together these used 3.8 vCPU-hours."]}}